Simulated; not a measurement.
{"formula": "Cs3LiCr2Cl9", "space_group": "C2/m", "property": "band gap", "method": {"name": "HSE06, without phonons or spin–orbit coupling", "program": "dft", "known_error": "In our tests on 44 magnetic insulators of 3d metals, HSE06 missed the measured gap, mostly an edge of absorption, by 0.7 eV on average, and was usually too wide."}, "notes": ["The least direct gap is taken within one spin.", "HSE06 can hold up moments and open a false gap in a compound that is really a metal, as many with one d electron or a mixed valence are.", "Coordinates of k are in the reciprocal axes of the conventional cell.", "The remaining notes are on the crystal's structure and ground state.", "r²SCAN+U+rVV10 can choose the wrong magnetic order, or give one to a crystal that really has none.", "With a U, an order of the d orbitals can distort a crystal far more than it really does."], "caution": "The crystal's structure or ground state is in some doubt; see the notes after the results.", "values": {"band_gap_eV": 0.54, "gap_type": "indirect, but nearly direct", "valence_top_at": "zone-boundary point k = (0.5, 0.5, −0.5)", "conduction_bottom_at": "zone-boundary point k = (1, 0, −0.5)", "least_direct_gap_eV": 0.56, "least_direct_gap_at": "zone-boundary point k = (1, 0, −0.5)", "sizes_of_the_largest_moments_within_atomic_spheres_μB": {"Cr": 3.15}}, "structure": {"cell": {"a": 12.29, "b": 7.055, "c": 8.692, "beta": 90.19}, "sites": [["Cs", "2a", 0, 0, 0], ["Cs", "4i", 0.3338, 0, 0.6602], ["Li", "2c", 0, 0, 0.5], ["Cr", "4i", 0.3328, 0, 0.1683], ["Cl", "2b", 0, 0.5, 0], ["Cl", "4e", 0.25, 0.25, 0], ["Cl", "4i", 0.1662, 0, 0.3269], ["Cl", "8j", 0.0881, 0.2612, 0.6793]], "relaxed_in": "r²SCAN+U+rVV10 (U = 1 eV on Cr)", "starting_structure": "a calculated one from the Alexandria database"}, "ground_state": {"method": "r²SCAN+U+rVV10", "program": "dft", "energy_above_hull_meV_per_atom": 38, "band_gap_eV": 0.3, "magnetic_order": "ferromagnetic", "kind_of_order_is_decided_in_this_method": false}, "notes_on_the_results": {"notes": ["Both edges belong to the majority spin.", "The remaining notes are on the crystal's structure and ground state.", "The crystal's relaxation began in space group P-3m1 with 15 atoms in the primitive cell, and didn't keep that symmetry.", "The magnetic order is undecided, since the lowest states are too close to rank with confidence."]}, "run_times": {"this_property": ["HSE06 single point with band energies, 2 runs (15 atoms, 18 k-points, bands at 6 k-points, spin-polarised): 38 to 44 s each on 16 vCPUs (Intel Xeon).", "PBEsol+U single point, 2 runs (15 atoms, 9 k-points, spin-polarised): 9 to 10 s each on 4 vCPUs (Intel Xeon).", "PBEsol+U search for the lowest filling of the orbitals (15 atoms, 9 k-points, spin-polarised, light settings): 62 s on 4 vCPUs (Intel Xeon).", "Together these used 27 vCPU-minutes."]}}